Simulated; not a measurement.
{"formula": "SrCa7Mn7TiO22", "space_group": "Cm", "property": "plasma frequency and Fermi velocity", "method": {"name": "r²SCAN+U (U = 1.7 eV on Mn and 1.4 eV on Ti)", "program": "The DFT code and BoltzTraP2 26.3.1", "known_error": "In our tests on 28 metals, its plasma frequencies missed the measured ones by 13% in the median and were mostly too high, most of all in the magnets Fe and FeSn, at 1.7 and 2.6 times the measured."}, "notes": ["BoltzTraP2 interpolated the bands from 355 irreducible k-points. The sums over the Fermi surface are at 300 K, without spin–orbit coupling. The plasma frequency is Drude's, unscreened. All electrons are taken to have one mean free path λ, which isn't calculated. Correlations that make electrons heavier are left out.", "These figures depend on the U, and this method can leave a real Mott insulator metallic.", "These are the figures of the magnetic order that is given, and can change much with that order.", "The remaining notes are on the crystal's structure and ground state.", "r²SCAN+U can choose the wrong magnetic order, or give one to a crystal that really has none."], "caution": "The crystal's structure or ground state is in some doubt; see the notes after the results.", "structure": {"cell": {"a": 10.622, "b": 10.658, "c": 7.659, "beta": 89.96}, "sites": [["Sr", "2a", -0.0081, 0, -0.0233], ["Ca", "2a", -0.003, 0, 0.4827], ["Ca", "2a", 0.4768, 0, 0.4808], ["Ca", "2a", 0.5008, 0, 0.9758], ["Ca", "4b", 0.2407, 0.2461, 0.9762], ["Ca", "4b", 0.2561, 0.2383, 0.4828], ["Mn", "2a", 0.2456, 0, 0.7259], ["Mn", "2a", 0.2456, 0, 0.2322], ["Mn", "2a", 0.7447, 0, 0.7214], ["Mn", "4b", 0.4994, 0.2497, 0.223], ["Mn", "4b", 0.5, 0.2486, 0.7322], ["Ti", "2a", 0.7386, 0, 0.2556], ["O", "2a", 0.2129, 0, 0.4782], ["O", "2a", 0.6937, 0, 0.4744], ["O", "4b", 0.1265, 0.1268, 0.7723], ["O", "4b", 0.1259, 0.376, 0.1696], ["O", "4b", 0.1265, 0.3761, 0.7884], ["O", "4b", 0.1275, 0.1266, 0.1767], ["O", "4b", 0.3756, 0.1231, 0.2559], ["O", "4b", 0.3756, 0.1229, 0.7059], ["O", "4b", 0.3735, 0.3762, 0.2581], ["O", "4b", 0.3731, 0.3758, 0.6892], ["O", "4b", 0.5351, 0.2456, 0.4766], ["O", "4b", 0.4574, 0.2524, 0.9778]], "relaxed_in": "r²SCAN+U (U = 1.7 eV on Mn and 1.4 eV on Ti)", "starting_structure": "a calculated one from the Materials Project"}, "values": {"plasma_frequency_eV": 1.55, "rms_fermi_velocity_1e5_m_per_s": 4.33, "resistivity_times_mean_free_path_1e-16_ohm_m2": 93.3, "lowest_plasma_frequency_eV": 0.78, "highest_plasma_frequency_eV": 2.43, "resistivity_times_mean_free_path_along_best_axis_1e-16_ohm_m2": 41.1, "resistivity_times_mean_free_path_along_worst_axis_1e-16_ohm_m2": 267, "spin_polarisation_of_current_percent": 100}, "ground_state": {"method": "r²SCAN+U", "program": "dft", "energy_above_hull_meV_per_atom": 89, "magnetic_order": "ferrimagnetic", "kind_of_order_is_decided_in_this_method": false}, "notes_on_the_results": {"notes": ["The plasma frequency is 2.43 eV along c, 0.82 along a and 0.78 along b, with a root mean square of 1.55.", "The resistivity times λ is 41.1 × 10⁻¹⁶ Ω m² along c, 245 along a and 267 along b, with a harmonic mean of 93.3.", "The mean plasma frequency is 1.55 eV for the majority spin and 0.00 eV for the minority spin, which add in squares. In these sums the two spins have 0.06 and 0.00 states per eV and atom. With one relaxation time, the current's spin polarisation is 100%, in favour of the majority spin.", "The remaining notes are on the crystal's structure and ground state.", "The crystal's relaxation moved far from the starting structure.", "The magnetic order is undecided, since the lowest states are too close to rank with confidence.", "Against the structure on which the magnetic orders were first compared, the lowest one's relaxation shifts atoms by up to 0.05 Å.", "The crystal comes out as a metal with its U, which suits insulators: a U favours moments, and an order of charges or orbitals that would open a gap can be missed."]}, "run_times": {"this_property": ["r²SCAN+U single point with band energies, 6 runs (38 atoms, 200 k-points, spin-polarised): from 4.2 min (bands at 177 k-points) to 14 min (bands at 320 k-points) on 16 vCPUs, summing to 49 min.", "BoltzTraP2, band interpolation and Boltzmann transport, 3 runs (38 atoms, 5 bands): from 2 s (55 irreducible k-points) to 2 s (355 irreducible k-points) on 4 vCPUs (Intel Xeon), summing to 6 s.", "Together these used 13 vCPU-hours."]}}